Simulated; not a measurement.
{"formula": "LiGeSe2", "space_group": "P-1", "property": "elastic stiffness", "method": {"name": "r²SCAN, from the stresses under strains of about 1% with the atoms relaxed, at 0 K", "program": "dft", "known_error": "In our tests of r²SCAN on semiconductors and insulators without moments, the bulk modulus was typically 6% from the measured one (167 crystals), and the shear modulus 4%, mostly too high (57)."}, "notes": ["The constants are the independent ones, in Voigt's notation, with x along a and y in the plane of a and b.", "The first three moduli are a polycrystal's, as Hill's means of Reuss's and Voigt's bounds, and they give the sound speeds and the Debye temperature. The hydrostatic bulk modulus is a single crystal's, in the limit of zero pressure. The minimum conductivity is Cahill's estimate of what vibrations alone would carry in the same solid fully disordered, at high temperature, and isn't the crystal's.", "An elastically stable crystal can still have unstable vibrations.", "The remaining notes are on the crystal's structure and ground state.", "The gap in r²SCAN is typically 20 to 30% too narrow, by our tests."], "values": {"bulk_modulus_GPa": 22.1, "shear_modulus_GPa": 12.4, "young_modulus_GPa": 31.4, "poisson_ratio": 0.26, "elastically_stable": true, "elastic_constants_GPa": {"C11": 33.6, "C12": 10.1, "C13": 9.9, "C22": 39.9, "C23": 22.0, "C33": 54.1, "C44": 19.6, "C55": 11.4, "C66": 11.3, "C14": -0.5, "C15": -0.9, "C16": -2.4, "C24": -0.8, "C25": -4.9, "C26": -0.2, "C34": -14.9, "C35": 1.5, "C36": -0.2, "C45": 1.5, "C46": -3.7, "C56": -0.1}, "density_g_per_cm3": 4.14, "hydrostatic_bulk_modulus_GPa": 20.6, "bulk_modulus_bounds_GPa": [20.6, 23.5], "shear_modulus_bounds_GPa": [10.7, 14.2], "universal_anisotropy_index": 1.7, "bulk_over_shear_modulus": 1.77, "young_moduli_along_x_y_z_GPa": [30.1, 24.9, 27.6], "linear_compressibilities_along_x_y_z_per_TPa": [23.2, 13.5, 11.8], "longitudinal_sound_speed_km_per_s": 3.05, "transverse_sound_speed_km_per_s": 1.73, "mean_sound_speed_km_per_s": 1.93, "debye_temperature_K": 199, "minimum_lattice_thermal_conductivity_W_per_m_K": 0.44}, "measured": ["Measured on Li3Ge3Se6 (triclinic): density 4.255 g/cm³ (calculated from lattice parameters, X-ray).", "Measured on Li3Ge3Se6 (triclinic): density 4.255 g/cm³ (X-ray density)."], "structure": {"cell": {"a": 6.873, "b": 8.739, "c": 10.722, "alpha": 74.21, "beta": 76.09, "gamma": 68.93}, "sites": [["Li", "1a", 0, 0, 0], ["Li", "1f", 0.5, 0, 0.5], ["Li", "2i", 0.0093, 0.3525, 0.6913], ["Li", "2i", 0.4697, 0.3136, 0.176], ["Ge", "2i", 0.0405, 0.0275, 0.2948], ["Ge", "2i", 0.0521, 0.742, 0.5962], ["Ge", "2i", 0.0674, 0.616, 0.947], ["Se", "2i", 0.231, 0.3289, 0.4197], ["Se", "2i", 0.2391, 0.1417, 0.0957], ["Se", "2i", 0.2438, 0.0181, 0.7482], ["Se", "2i", 0.2605, 0.6643, 0.0712], ["Se", "2i", 0.2735, 0.5305, 0.7441], ["Se", "2i", 0.2945, 0.7849, 0.3965]], "relaxed_in": "r²SCAN", "starting_structure": "a measured one from the Crystallography Open Database"}, "ground_state": {"method": "r²SCAN", "program": "dft", "energy_above_hull_meV_per_atom": 0, "magnetic_order": "none"}, "run_times": {"this_property": ["r²SCAN relaxation in a fixed cell for the elastic constants (24 atoms, 48 k-points, 6 steps): 5 s on one H100 GPU.", "r²SCAN relaxation in a fixed cell for the elastic constants, 9 runs (24 atoms, 48 k-points): from 1.8 min (4 steps) to 8.1 min (6 steps) on 4 vCPUs, summing to 40 min.", "r²SCAN relaxation in a fixed cell for the elastic constants, 3 runs (24 atoms, 48 k-points): from 73 s to 1.9 min (both of those: 6 steps) on 16 vCPUs (Intel Xeon), summing to 4.9 min.", "Together these used 4.0 vCPU-hours and 5 s of an H100."]}}